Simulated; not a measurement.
{"formula": "Ba2CuF6", "space_group": "C2/m", "property": "magnetic ground state among collinear orders", "method": {"name": "r²SCAN", "program": "dft", "known_error": "On insulators without a U in our tests, it told rightly whether a magnet has a net moment or is an antiferromagnet in 124 of 135, missed measured ordered moments by 0.4 μB on average, and gave an order to 9 of 22 that really have none. Its competing phases and elements may have used any of our builds. Put on one zero, their energies agreed within 0.13 meV per atom in nine of ten, but about one magnetic run in fifty ended in another state."}, "notes": ["The moments are spins alone, and a site's is that within a sphere whose radius is about 0.4 of its atom's shortest bond.", "A label such as F1 counts that element's sites, in the structure's order."], "caution": "Some of these results are doubtful; see the notes after them.", "values": {"magnetic_order": "antiferromagnetic", "kind_of_order_is_decided_in_this_method": false, "net_moment_μB_per_formula_unit": 0.0, "site_moments_μB": {"Cu": [0.77, -0.77], "F1": [0.06, -0.06]}, "list_of_orders_from_another_structure_or_filling": [{"order": "spins opposed in half of the Cu–Cu pairs at 4.52 Å and 2/3 at 5.75 Å", "energy_meV_per_magnetic_atom": -97}, {"order": "spins opposed in all of the Cu–Cu pairs at 4.52 Å and 2/3 at 5.75 Å", "energy_meV_per_magnetic_atom": -96}, {"order": "the ground state's order (spins opposed in none of the Cu–Cu pairs at 4.52 Å and 2/3 at 5.75 Å)", "energy_meV_per_magnetic_atom": -96}, {"order": "spins opposed in all of the Cu–Cu pairs at 4.52 Å and none at 5.75 Å", "energy_meV_per_magnetic_atom": 0.0}, {"order": "parallel spins", "energy_meV_per_magnetic_atom": 0}]}, "structure": {"cell": {"a": 9.783, "b": 5.909, "c": 4.503, "beta": 90.51}, "sites": [["Ba", "4i", 0.3331, 0, 0.7328], ["Cu", "2a", 0, 0, 0], ["F", "4i", 0.161, 0, 0.2313], ["F", "8j", 0.0919, 0.2649, 0.7651]], "relaxed_in": "r²SCAN", "starting_structure": "a calculated one from the Alexandria database"}, "ground_state": {"method": "r²SCAN", "program": "dft", "energy_above_hull_meV_per_atom": 29}, "notes_on_the_results": {"notes": ["By their coarse meshes of k-points, the list's energies can be several meV off.", "The crystal's relaxation began in space group P-3m1 with 9 atoms in the primitive cell, and didn't keep that symmetry.", "The crystal lies 29 meV per atom above another structure of this formula, a measured one (COD 7221242) in space group Cmce.", "The magnetic order is undecided, since the lowest states are too close to rank with confidence. One of them has a net moment of 1.0 μB per formula unit, and the values are for another. Spins are parallel out to 4.50 Å, and opposed in all of the Cu–Cu pairs at 5.71 Å and in none at 5.91 Å. The spins form alternating (100) layers, 4.9 Å apart.", "This is the lowest state found from ten collinear starts. The list's distances and energies, per Cu, are from rougher runs with fewer k-points, on the structure to which parallel spins first relaxed. With the two compared states relaxed and with the full k-points, this state lies 0.5 meV per Cu below parallel spins. The order that is lowest in the list has no final run to set against this one, so the pattern of the opposed spins is in doubt. The list leaves out the state without moments, which lies at +406. In the list, the states at 0.0 and 0 are metals.", "The starting structure's symmetry leaves electrons in a partly filled degenerate level, which this order's lower symmetry splits. Parallel spins weren't found with the same distortion, so the small difference between the two may hold more than a coupling of the spins.", "The list is from before parallel spins gained 281 meV per Cu, so its differences hold much of that gain, and aren't couplings of the spins.", "Without a U, the gap in r²SCAN of a compound with moments on an open d shell can be several times too narrow."]}}